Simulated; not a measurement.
{"formula": "Ca3GeO", "space_group": "Pm-3m", "property": "effective masses", "method": {"name": "r²SCAN without spin–orbit coupling or phonons, as the bare bands' conductivity masses, averaged over each edge's carriers at 300 K", "program": "The DFT code and BoltzTraP2 26.3.1"}, "notes": ["The distance to the next band is the least at one k-point, among the states within 0.1 eV of the edge.", "Spin–orbit coupling splits a degenerate valence top, and in our tests on nine cubic crystals made the holes' density-of-states mass 1.8 times lighter.", "The remaining notes are on the crystal's structure and ground state.", "A measured crystal that otherwise matches it is reported with a distortion to a lower symmetry, which the calculated one lacks."], "caution": "Some of these results are doubtful; see the notes after them.", "structure": {"cell": {"a": 4.704}, "sites": [["Ca", "3c", 0, 0.5, 0.5], ["Ge", "1a", 0, 0, 0], ["O", "1b", 0.5, 0.5, 0.5]], "relaxed_in": "r²SCAN", "starting_structure": "a calculated one from the Materials Project"}, "values": {"electron_mass_mₑ": 0.12, "electron_density_of_states_mass_mₑ": 0.27, "effective_density_of_conduction_states_at_300_K_per_cm3": 3.6e+18, "conduction_bottom_at": "Γ", "distance_to_the_next_conduction_band_eV": 0.0, "hole_mass_mₑ": 0.11, "hole_density_of_states_mass_mₑ": 0.32, "effective_density_of_valence_states_at_300_K_per_cm3": 4.5e+18, "valence_top_at": "Γ", "distance_to_the_next_valence_band_eV": 0.0}, "ground_state": {"method": "r²SCAN", "program": "dft", "energy_above_hull_meV_per_atom": 0, "magnetic_order": "none"}, "notes_on_the_results": {"notes": ["Two bands meet at the conduction bottom.", "Three bands meet at the valence top.", "The gap of these bands, 0.24 eV, is well under HSE06's with spin–orbit coupling, 0.43, so a light band's mass is probably too light.", "A check of the slopes at some points suggests that the interpolation makes the holes about 11% too heavy.", "The remaining notes are on the crystal's structure and ground state.", "In r²SCAN, a gap as narrow as this crystal's is often half the real one, or less."], "on_the_method": {"known_error": "These bands' gap is far from HSE06's, which our tests don't cover, and a light band's mass can then be off by a factor of two or more."}}, "run_times": {"this_property": ["r²SCAN single point with band energies, 7 runs (5 atoms, 256 k-points): from 2 s (bands at 28 k-points) to 8 s (bands at 320 k-points) on 4 vCPUs (AMD EPYC), summing to 26 s.", "BoltzTraP2, band interpolation and Boltzmann transport (5 atoms, 5 bands, 184 irreducible k-points): 12 s on 4 vCPUs (AMD EPYC).", "Together these used 2.5 vCPU-minutes."]}}